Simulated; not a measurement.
{"formula": "LiYF4", "space_group": "I4_1/a", "property": "spin–orbit splittings at the band edges", "method": {"name": "r²SCAN with spin–orbit coupling", "program": "dft", "known_error": "In our tests on 11 semiconductors with no atom heavier than tellurium, r²SCAN's split-off energies were typically 5% under the measured ones (in Carrier and Wei, arXiv:cond-mat/0403409), while its gaps are usually too narrow, and its spin splittings have had only one test against measurement (Sakano et al., arXiv:1205.3005)."}, "notes": ["The bands, and so the gap, were made self-consistent with spin–orbit coupling, with no atom moved.", "The crystal has an inversion, which with time reversal keeps every level twofold, so no band's spins are split.", "Coordinates of k are in the reciprocal axes of the conventional cell.", "The remaining notes are on the crystal's structure and ground state.", "The gap of a halide in r²SCAN is typically 25 to 35% too narrow, by our tests."], "caution": "The crystal's structure or ground state is in some doubt; see the notes after the results.", "structure": {"origin_choice": 2, "cell": {"a": 5.158, "c": 10.73}, "sites": [["Li", "4a", 0, 0.25, 0.125], ["Y", "4b", 0, 0.25, 0.625], ["F", "16f", 0.1638, 0.0305, 0.794]], "relaxed_in": "r²SCAN", "starting_structure": "a measured one from the Crystallography Open Database"}, "values": {"r²SCAN_gap_without_the_coupling_eV": 8.92, "r²SCAN_gap_with_the_coupling_eV": 8.92, "valence_top_at": "near k = (0.02, 0, 0.98)", "conduction_bottom_at": "Γ", "valence_spin_splitting_meV": 0, "valence_spin_splitting_coefficient_α_eV_Å": 0, "conduction_spin_splitting_meV": 0, "conduction_spin_splitting_coefficient_α_eV_Å": 0}, "measured": ["Measured: band gap 10.0 eV (scheelite).", "Measured: band gap 10.48 eV."], "ground_state": {"method": "r²SCAN", "program": "dft", "energy_above_hull_meV_per_atom": 0, "magnetic_order": "none"}, "notes_on_the_results": {"notes": ["Without the coupling, the conduction edge at Γ has three levels within 100 meV. With it, the second pair of levels there lies 92 meV higher than the first, and the third 99 meV higher. The closest fit to one threefold level has a split-off energy of under 1 meV. That doesn't count as a value, since unrelated levels can fit so small an energy by chance.", "Without the coupling, the valence edge isn't a threefold level that lies clear of the other bands, so it gets no split-off energy.", "The remaining notes are on the crystal's structure and ground state.", "Learned potentials relaxed some other structures of this formula and put them higher, and DFT didn't calculate them, so one may still be lower."]}, "run_times": {"this_property": ["r²SCAN+SOC single point with band energies (12 atoms, 75 k-points, with a search for the band edges over many further k-points): 8 s on 16 vCPUs (AMD EPYC)."]}}